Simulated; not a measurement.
{"formula": "KAgTeCl6", "space_group": "P312", "property": "refractive index and optical absorption", "method": {"name": "r²SCAN with spin–orbit coupling, by independent particles, with the shift that would give HSE06's gap without the coupling, and without excitons, local fields or phonons", "program": "dft", "known_error": "In our tests it missed 15 measured gaps of compounds of Tl, Pb or Bi by 0.4 eV on average, mostly too low, and eight refractive indices were 4% too high."}, "notes": ["Each transition is smeared by 0.1 eV, which limits how well an onset is placed.", "The onsets share the error of HSE06's gap. In our tests on 80 compounds of Cu or Ag, HSE06 missed the measured gap by 0.35 eV on average, and was usually too narrow.", "The remaining notes are on the crystal's structure and ground state.", "r²SCAN+rVV10 puts Cu's and Ag's filled d levels too high, so such a compound's gap is typically 1 to 2 eV too narrow, and can close.", "With spin–orbit coupling a gap in r²SCAN+rVV10 is usually too narrow, so it needn't be nearer the real one than the gap without."], "values": {"refractive_index_at_long_wavelengths": 1.96, "electronic_permittivity": 3.82, "refractive_index_at_589_nm": 2.05, "refractive_index_at_589_nm_by_polarisation": {"across c": 2.07, "along c": 2.0}, "birefringence_at_long_wavelengths": 0.054, "birefringence_at_589_nm": 0.074, "abbe_number": 13, "onset_of_direct_absorption_at_1_per_μm_eV": 3.35, "onset_above_band_gap_eV": 0.09, "onset_of_direct_absorption_at_10_per_μm_eV": 3.83, "direct_absorption_at_589_nm_per_μm": 0, "efficiency_of_an_ideal_solar_cell_0.5_μm_thick_by_direct_absorption_percent": 2.0}, "structure": {"cell": {"a": 6.923, "c": 6.423}, "sites": [["K", "1a", 0, 0, 0], ["Ag", "1d", "1/3", "2/3", 0.5], ["Te", "1f", "2/3", "1/3", 0.5], ["Cl", "6l", 0.378, 0.019, 0.7295]], "relaxed_in": "r²SCAN+rVV10", "starting_structure": "a calculated one from the Alexandria database"}, "ground_state": {"method": "r²SCAN+rVV10", "program": "dft", "energy_above_hull_meV_per_atom": 40, "magnetic_order": "none"}, "notes_on_the_results": {"notes": ["Every transition is moved up by 0.98 eV, which without the coupling would make the least direct gap 3.69 eV, as in HSE06. The coupling narrows r²SCAN's least direct gap by 0.39 eV, to 2.32 eV, which the shift makes 3.30 eV. It narrows r²SCAN's band gap by 0.39 eV, and the same change turns the 3.66 eV in HSE06 into 3.27 eV.", "Some polarisation reaches 1 per μm at 3.33 eV, and at 3.61 eV all of them do, a spread of 0.28 eV. By axis, it is first reached at 3.33 eV across c and 3.61 eV along c.", "Up to 10 eV, the mean ε₂, smoothed by 0.1 eV, has peaks of 4.3 at 4.1 eV, 5.2 at 4.7 eV, 5.2 at 6.4 eV and 4.9 at 7.0 eV.", "Without the coupling, by the same functional and shift, absorption would reach 1 per μm at 3.69 eV, which is 0.03 eV above its band gap of 3.66 eV; the spread between polarisations would be 0.29 eV; the index at 589 nm would be 2.03; the Abbe number would be 14.3; a film's efficiency would be 0.5%.", "The remaining notes are on the crystal's structure and ground state.", "The crystal's relaxation began in space group P1 with 9 atoms in the primitive cell, and ended within 0.03 Å of the higher symmetry of space group P312."]}, "run_times": {"this_property": ["r²SCAN single point (9 atoms, 48 k-points): 38 s on 4 vCPUs (Intel Xeon).", "r²SCAN single point (9 atoms, 180 k-points): 18 s on 16 vCPUs (Intel Xeon).", "r²SCAN single point with band energies (9 atoms, 48 k-points, bands at 148 k-points): 24 s on 16 vCPUs (Intel Xeon).", "r²SCAN single point with band energies (9 atoms, 48 k-points, bands at 45 k-points): 73 s on 4 vCPUs (Intel Xeon).", "HSE06 single point with band energies (9 atoms, 48 k-points, bands at 7 k-points): 73 s on 16 vCPUs (Intel Xeon).", "r²SCAN+SOC single point with band energies (9 atoms, 48 k-points, with a search for the band edges over many further k-points): 73 s on 16 vCPUs (Intel Xeon).", "r²SCAN+SOC single point with independent-particle optics (9 atoms, 120 k-points, 960-point k-mesh for the optics, 182 bands): 19 min on 16 vCPUs (Intel Xeon).", "r²SCAN single point with independent-particle optics (9 atoms, 120 k-points, 960-point k-mesh for the optics, 91 bands): 1.9 min on 16 vCPUs (Intel Xeon).", "r²SCAN single point with independent-particle optics (9 atoms, 64 k-points, 91 bands, k·p interpolation between the k-points): 3.6 min on 4 vCPUs (Intel Xeon).", "Together these used 6.8 vCPU-hours."]}}